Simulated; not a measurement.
{"material": "amorphous SiO₂/largely crystalline HfO₂ with an oxide layer of 75% Tc and 25% Te", "family": "dipole layers between amorphous silica and largely crystalline hafnia", "design": {"dopant": "Te", "codopant": "Tc", "share": 75}, "added_cations_1e14_per_cm2": {"Tc": 5.44, "Te": 1.81}, "method": "Learned potentials made this structure. NEP89 quenched the two films, and PET-MAD relaxed them, and then, with every mass set to 25 u, melted the middle of the stack at 5000 K, held it at 3200 K for 4.5 ps, cooled it to 1400 K in 9 ps and then to 100 K, and relaxed it. r²SCAN at 500 eV (PAW, Γ point, dipole correction) then relaxed it for up to 12 steps, towards 0.12 eV/Å. Atoms tagged 0 stayed where the potentials put them, and those tagged 2 moved as one body. The undoped stacks' and crystalline oxides' values were calculated beforehand in the DFT code, with the same PAW files. A threshold shift is the vacuum step of a blank, which is the same stack with a layer of HfO₂, less this stack's. In trials with Tc alone, no chain of bonds joined the silica to the hafnia in 8 of 11 cells. The shift of such a cell is that of two separate faces with the oxide between them, and not of a bonded gate stack.", "check_against_measurements": "This method missed its check: for six elements, differences between mean shifts were 0.32 V off, where 0.25 was allowed and predicting no change gives 0.44. That supports a large change's direction, and not its size. The other quantities are unchecked. No measured shift was compared for Tc. No measured shift was compared for Te.", "limits": "There is no silicon channel, gate metal or fixed charge, and the layer was put at the interface by hand. The potentials have no explicit long-range electrostatics. PET-MAD's energies favour large dipoles more than r²SCAN's do, so it probably exaggerates differences between layers. The slab's free faces can set its gap. The melt's height is fixed by an assumed volume for each oxide, which the added thickness mostly repeats.", "note": "This is one small glass. Its step scatters from glass to glass by 0.6 to 1.2 V, depending on the layer, so only the mean of many is a prediction. A state's shares are as the DFT code divides it among the atoms, and another division would give other shares.", "zero_of_the_shifts": "The blank only adds HfO₂ to HfO₂, which should shift nothing, yet its vacuum step lies 0.26 ± 0.05 V from that of the stack with no layer, for an unknown cause. So the zero of these shifts is unsure by about that much, and those from the blank were mostly more negative than the measured ones.", "r2SCAN": {"vacuum_step_hafnia_less_silica_eV": 0.778, "slab_gap_eV": 0.262, "highest_filled_state_shares": {"Si": 0.0, "O": 0.95, "Hf": 0.05, "Tc": 0.0, "Te": 0.0}, "lowest_empty_state_shares": {"Si": 0.01, "O": 0.45, "Hf": 0.02, "Tc": 0.52, "Te": 0.0}, "threshold_shift_V": -2.019, "largest_force_left_eV_per_angstrom": 0.118, "dopants": {"Tc": {"effective_coordination_number": 4.05, "oxygen_bond_angstrom": 1.733, "share_of_its_oxygens_on_Si": 0.04, "share_of_its_oxygens_on_Hf": 0.52}, "Te": {"effective_coordination_number": 3.46, "oxygen_bond_angstrom": 1.948, "share_of_its_oxygens_on_Si": 1.0, "share_of_its_oxygens_on_Hf": 0.0}}, "Si_O_Si_bridges": 44, "oxygens_on_one_Si": 8, "O_O_bonds": 0}, "structure_from_the_learned_potentials": {"cell_angstrom": [10.5, 10.5, 32.0], "elements": "Si Si O O O O Si Si O Si Si Si O O Si O O O O O Si Si Si O Si Si O O Si Si O Si O O O O O Si Si O O O O O O O O O O O Si O Si O O O Si O O O Si O O O O O O O O Si Si O O O O O Hf Hf Hf O O O Hf O O O O O Hf O Hf O Hf O O O O Hf O O Hf O Hf Hf Hf O O Hf Hf O Hf O O O O O Hf O O O O O Hf Hf Hf O Hf O Hf O O O O O O Hf O O O O O Hf O Hf O O O Tc O O O O O O O Tc O O O O O Tc O Te O Te O O O Tc O O O O O Tc Tc", "tags": "111011101000100000101010100111110001000011100110010010100101111001100101112111111212122221212121122212221112112222121112212121122211112222221121111111111111111111111111111111111", "positions_angstrom": [[3.054, 1.172, 13.876], [8.159, 0.987, 9.282], [1.981, 5.737, 9.696], [2.651, 1.291, 7.336], [4.132, 0.576, 12.803], [10.417, 9.247, 11.782], [4.237, 9.459, 12.571], [8.625, 1.405, 6.226], [8.277, 8.113, 12.845], [2.862, 2.906, 7.266], [1.826, 6.92, 8.619], [10.411, 3.842, 6.177], [0.754, 4.677, 17.394], [6.499, 3.457, 7.5], [7.624, 4.631, 7.544], [4.256, 3.054, 6.345], [7.015, 5.874, 6.72], [8.949, 10.359, 5.804], [5.813, 9.089, 12.417], [7.37, 8.236, 5.678], [0.149, 0.204, 11.136], [3.783, 0.12, 7.373], [3.078, 4.591, 9.993], [3.461, 9.398, 6.342], [6.934, 8.011, 11.933], [7.291, 8.768, 8.884], [8.755, 1.414, 7.87], [10.327, 4.01, 13.598], [0.485, 5.544, 13.746], [7.764, 3.853, 10.317], [0.141, 1.628, 12.039], [5.45, 5.228, 11.686], [2.096, 7.242, 5.473], [6.136, 8.044, 7.994], [7.091, 1.838, 5.74], [5.953, 8.887, 17.881], [9.135, 4.276, 7.089], [0.604, 6.722, 5.96], [6.324, 7.329, 6.531], [3.176, 3.6, 8.725], [2.903, 2.76, 13.746], [1.64, 0.308, 13.578], [7.489, 2.303, 9.94], [7.843, 4.937, 9.107], [9.776, 2.42, 5.595], [7.389, 8.128, 10.364], [1.644, 8.343, 9.373], [1.421, 3.504, 6.76], [3.222, 7.095, 7.796], [9.209, 3.837, 11.124], [3.409, 7.758, 6.318], [8.639, 8.682, 7.925], [9.92, 8.203, 12.929], [4.869, 7.239, 5.809], [3.472, 9.021, 11.211], [10.0, 7.893, 5.695], [8.78, 8.806, 6.277], [1.58, 0.209, 10.372], [7.026, 10.352, 9.132], [6.642, 4.168, 11.42], [3.02, 4.118, 12.887], [6.174, 6.593, 12.085], [2.612, 3.802, 11.337], [5.224, 0.85, 7.149], [3.758, 9.966, 8.834], [10.413, 6.633, 12.689], [4.52, 5.285, 10.343], [0.204, 5.249, 5.34], [0.657, 6.54, 7.578], [2.625, 9.522, 9.933], [5.748, 2.313, 6.628], [9.374, 0.448, 10.178], [1.754, 2.307, 20.657], [8.469, 9.931, 19.112], [7.887, 2.495, 26.655], [3.543, 0.591, 22.079], [1.904, 4.221, 22.061], [9.163, 4.834, 22.694], [0.373, 7.656, 22.4], [9.594, 7.294, 17.412], [2.226, 4.71, 20.065], [2.637, 6.0, 26.648], [3.546, 6.409, 20.401], [10.328, 2.498, 26.598], [2.102, 7.409, 18.831], [7.889, 5.994, 26.65], [2.63, 9.499, 26.652], [10.282, 7.751, 24.641], [9.033, 7.747, 26.227], [2.056, 5.26, 13.508], [6.446, 9.495, 25.127], [6.087, 2.558, 23.022], [9.034, 0.744, 26.23], [10.227, 8.209, 20.402], [7.559, 4.242, 24.838], [1.996, 7.349, 21.308], [4.785, 7.831, 21.102], [3.78, 0.746, 26.228], [5.032, 0.745, 24.643], [7.562, 0.743, 24.842], [7.344, 5.442, 19.534], [5.033, 7.744, 24.641], [3.78, 7.748, 26.225], [3.783, 4.247, 26.229], [8.615, 0.976, 20.248], [5.963, 1.196, 17.617], [10.084, 0.673, 21.468], [1.197, 6.0, 25.122], [0.338, 3.738, 19.309], [6.738, 0.997, 20.903], [6.447, 5.994, 25.126], [7.56, 7.746, 24.84], [5.032, 4.246, 24.645], [10.284, 0.746, 24.642], [6.412, 9.499, 22.909], [10.329, 5.999, 26.595], [7.896, 8.318, 18.218], [9.5, 2.365, 19.168], [3.656, 5.215, 22.208], [2.31, 7.75, 24.833], [2.312, 0.75, 24.836], [6.353, 6.023, 23.004], [6.446, 2.492, 25.128], [5.446, 0.743, 22.389], [1.194, 9.5, 25.122], [3.498, 8.568, 16.884], [1.508, 0.721, 22.146], [10.324, 9.5, 26.597], [1.197, 2.498, 25.124], [2.635, 2.499, 26.653], [4.36, 3.416, 18.155], [6.983, 6.477, 17.89], [7.514, 7.435, 20.209], [1.088, 9.428, 23.008], [5.071, 9.495, 26.595], [9.034, 4.244, 26.225], [5.077, 2.495, 26.601], [5.079, 5.999, 26.601], [7.882, 9.496, 26.66], [2.311, 4.248, 24.838], [0.912, 5.765, 23.037], [5.532, 4.337, 22.199], [10.283, 4.244, 24.639], [6.492, 7.731, 21.946], [3.242, 0.553, 15.366], [9.013, 6.722, 22.412], [7.665, 4.346, 21.463], [3.232, 2.461, 19.471], [8.732, 0.272, 13.845], [0.173, 8.651, 14.286], [1.931, 2.692, 18.281], [5.945, 3.32, 15.823], [7.1, 3.628, 18.436], [8.6, 4.715, 16.28], [4.294, 6.439, 18.332], [1.143, 8.701, 19.465], [3.418, 8.688, 13.801], [4.533, 4.693, 12.904], [0.165, 6.016, 15.25], [0.571, 9.484, 18.088], [5.321, 7.008, 15.72], [7.845, 0.205, 15.325], [1.43, 2.538, 23.068], [1.984, 9.446, 14.938], [6.211, 0.256, 14.939], [9.278, 2.741, 12.707], [4.302, 2.963, 20.85], [8.168, 9.265, 16.301], [9.368, 5.176, 18.854], [5.887, 2.862, 17.439], [1.971, 9.938, 20.316], [8.253, 1.622, 16.167], [10.412, 4.196, 21.305], [3.775, 0.928, 19.159], [5.492, 5.306, 20.371], [9.844, 5.612, 16.93], [4.88, 7.633, 17.21]]}, "structure_after_r2SCAN": {"cell_angstrom": [10.5, 10.5, 32.0], "elements": "Si Si O O O O Si Si O Si Si Si O O Si O O O O O Si Si Si O Si Si O O Si Si O Si O O O O O Si Si O O O O O O O O O O O Si O Si O O O Si O O O Si O O O O O O O O Si Si O O O O O Hf Hf Hf O O O Hf O O O O O Hf O Hf O Hf O O O O Hf O O Hf O Hf Hf Hf O O Hf Hf O Hf O O O O O Hf O O O O O Hf Hf Hf O Hf O Hf O O O O O O Hf O O O O O Hf O Hf O O O Tc O O O O O O O Tc O O O O O Tc O Te O Te O O O Tc O O O O O Tc Tc", "tags": "111011101000100000101010100111110001000011100110010010100101111001100101112111111212122221212121122212221112112222121112212121122211112222221121111111111111111111111111111111111", "positions_angstrom": [[3.112, 1.174, 13.862], [8.159, 0.988, 9.287], [2.007, 5.737, 9.692], [2.651, 1.291, 7.336], [4.155, 0.58, 12.748], [10.466, 9.245, 11.729], [4.273, 9.464, 12.53], [8.625, 1.405, 6.226], [8.332, 8.141, 12.82], [2.862, 2.906, 7.266], [1.826, 6.92, 8.619], [10.411, 3.842, 6.177], [0.928, 4.679, 17.24], [6.499, 3.457, 7.5], [7.624, 4.631, 7.544], [4.256, 3.054, 6.345], [7.015, 5.874, 6.72], [8.949, 10.359, 5.804], [5.85, 9.101, 12.36], [7.37, 8.236, 5.678], [0.178, 0.212, 11.11], [3.783, 0.12, 7.373], [3.112, 4.596, 9.994], [3.461, 9.398, 6.342], [6.981, 8.018, 11.921], [7.291, 8.768, 8.884], [8.755, 1.414, 7.87], [10.439, 3.991, 13.483], [0.544, 5.537, 13.634], [7.787, 3.845, 10.311], [0.206, 1.648, 11.975], [5.493, 5.238, 11.677], [2.096, 7.242, 5.473], [6.136, 8.044, 7.994], [7.091, 1.838, 5.74], [6.077, 8.717, 17.611], [9.135, 4.276, 7.089], [0.604, 6.722, 5.96], [6.324, 7.329, 6.531], [3.176, 3.6, 8.725], [2.964, 2.766, 13.745], [1.69, 0.324, 13.596], [7.476, 2.304, 9.922], [7.843, 4.937, 9.107], [9.776, 2.42, 5.595], [7.429, 8.12, 10.349], [1.64, 8.346, 9.357], [1.421, 3.504, 6.76], [3.222, 7.095, 7.796], [9.238, 3.794, 11.085], [3.409, 7.758, 6.318], [8.639, 8.682, 7.925], [9.988, 8.199, 12.883], [4.869, 7.239, 5.809], [3.491, 9.007, 11.182], [10.0, 7.893, 5.695], [8.78, 8.806, 6.277], [1.599, 0.219, 10.326], [7.026, 10.352, 9.132], [6.684, 4.176, 11.42], [3.08, 4.114, 12.876], [6.22, 6.602, 12.069], [2.669, 3.789, 11.328], [5.224, 0.85, 7.149], [3.758, 9.966, 8.834], [10.435, 6.618, 12.595], [4.559, 5.288, 10.33], [0.204, 5.249, 5.34], [0.657, 6.54, 7.578], [2.629, 9.516, 9.926], [5.748, 2.313, 6.628], [9.377, 0.456, 10.179], [1.908, 2.138, 20.466], [8.649, 9.854, 18.915], [8.05, 2.403, 26.489], [3.736, 0.541, 21.893], [2.037, 4.162, 21.955], [9.306, 4.757, 22.542], [0.53, 7.576, 22.23], [9.709, 7.226, 17.307], [2.362, 4.606, 19.955], [2.8, 5.908, 26.482], [3.715, 6.301, 20.238], [10.491, 2.406, 26.432], [2.372, 7.33, 18.69], [8.052, 5.902, 26.484], [2.793, 9.407, 26.486], [10.445, 7.659, 24.475], [9.196, 7.655, 26.061], [2.124, 5.29, 13.442], [6.609, 9.403, 24.961], [6.249, 2.468, 22.848], [9.197, 0.652, 26.064], [10.426, 8.1, 20.216], [7.722, 4.15, 24.672], [2.154, 7.24, 21.152], [4.978, 7.692, 20.934], [3.943, 0.654, 26.062], [5.195, 0.653, 24.477], [7.725, 0.651, 24.675], [7.468, 5.322, 19.387], [5.196, 7.652, 24.475], [3.943, 7.656, 26.058], [3.946, 4.155, 26.063], [8.825, 0.881, 20.08], [6.142, 1.082, 17.457], [10.315, 0.52, 21.256], [1.36, 5.908, 24.955], [0.52, 3.687, 19.157], [6.954, 0.896, 20.752], [6.61, 5.902, 24.96], [7.724, 7.654, 24.673], [5.195, 4.153, 24.478], [10.447, 0.654, 24.476], [6.585, 9.393, 22.748], [10.492, 5.907, 26.429], [7.991, 8.234, 18.108], [9.736, 2.276, 19.008], [3.828, 5.087, 22.04], [2.473, 7.658, 24.667], [2.475, 0.657, 24.67], [6.532, 5.913, 22.841], [6.609, 2.4, 24.962], [5.644, 0.646, 22.226], [1.357, 9.408, 24.956], [3.718, 8.237, 16.523], [1.715, 0.599, 22.036], [10.488, 9.408, 26.431], [1.36, 2.406, 24.958], [2.798, 2.407, 26.487], [4.509, 3.267, 17.91], [7.12, 6.358, 17.734], [7.662, 7.342, 20.034], [1.277, 9.317, 22.856], [5.234, 9.403, 26.429], [9.197, 4.151, 26.059], [5.24, 2.403, 26.435], [5.242, 5.907, 26.435], [8.045, 9.403, 26.494], [2.474, 4.156, 24.672], [1.041, 5.686, 22.875], [5.708, 4.241, 22.05], [10.446, 4.152, 24.473], [6.673, 7.633, 21.816], [3.365, 0.527, 15.328], [9.155, 6.643, 22.221], [7.828, 4.257, 21.295], [3.333, 2.289, 19.323], [8.955, 0.34, 13.751], [0.286, 8.605, 14.218], [2.107, 2.669, 18.09], [6.141, 3.201, 15.658], [7.258, 3.511, 18.296], [8.761, 4.61, 16.186], [4.474, 6.224, 18.136], [1.373, 8.601, 19.329], [3.456, 8.688, 13.742], [4.588, 4.691, 12.891], [0.217, 6.003, 15.141], [0.833, 9.4, 17.95], [5.6, 6.634, 15.535], [8.036, 0.183, 15.222], [1.614, 2.445, 22.892], [2.087, 9.444, 14.922], [6.411, 0.238, 14.803], [9.344, 2.721, 12.676], [4.499, 2.829, 20.571], [8.348, 9.209, 16.122], [9.527, 5.095, 18.714], [6.056, 2.745, 17.274], [2.191, 9.812, 20.219], [8.435, 1.551, 16.14], [10.566, 4.079, 21.166], [3.877, 0.782, 18.902], [5.645, 5.188, 20.198], [9.983, 5.553, 16.824], [5.102, 7.35, 16.967]]}, "run_times": ["melt and quench of 2 cells with the learned potential PET-MAD, 64 runs (177 atoms): 2,347 to 5,969 s each on 4 vCPUs (AMD EPYC, Intel Xeon).", "r²SCAN relaxation, 125 runs (177 atoms): 145 to 1,381 s each on 16 vCPUs (AMD EPYC, Intel Xeon).", "HSE06 single point, 3 runs (177 atoms): 746 to 1,164 s each on 16 vCPUs (AMD EPYC)."]}